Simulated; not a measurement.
{"material": "amorphous SiO₂/largely crystalline HfO₂ with an oxide layer of 50% Ga and 50% Sc, at 3.6×10¹⁴ cations/cm²", "family": "thinner and thicker dipole layers between amorphous silica and largely crystalline hafnia", "design": {"dopant": "Sc", "codopant": "Ga", "share": 50, "cations": 4}, "added_cations_1e14_per_cm2": {"Ga": 1.81, "Sc": 1.81}, "method": "Learned potentials made this structure. NEP89 quenched the two films, and PET-MAD relaxed them, and then, with every mass set to 25 u, melted the middle of the stack at 5000 K, held it at 3200 K for 4.5 ps, cooled it to 1400 K in 9 ps and then to 100 K, and relaxed it. r²SCAN at 500 eV (PAW, Γ point, dipole correction) then relaxed it for up to 12 steps, towards 0.12 eV/Å. Atoms tagged 0 stayed where the potentials put them, and those tagged 2 moved as one body. The undoped stacks' and crystalline oxides' values were calculated beforehand in the DFT code, with the same PAW files. A threshold shift is the vacuum step of a blank, which is the same stack with a layer of HfO₂, less this stack's. The blank's layer has as many cations as this one. What HSE06 adds to the blank is taken from a blank with eight. No cell was tested for whether bonds still join the silica to the hafnia.", "check_against_measurements": "At this dose the method failed its check. With La, Al and Y, mean shifts from the blank were 0.165 V off, where predicting no shift gives 0.166, though the three came out in the measured order. From the stack with no layer, which wasn't the check's zero, they were 0.05 V off. The measured values were interpolated or scaled from other doses, and the other elements and quantities are unchecked at this one. No measured shift was compared for Ga. Measured with Sc alone, in other stacks: −0.05 V for a whole film of its oxide, with fixed charge taken out (Adachi et al., ECS Transactions 11(4), 157, 2007).", "limits": "There is no silicon channel, gate metal or fixed charge, and the layer was put at the interface by hand. The potentials have no explicit long-range electrostatics. PET-MAD's energies favour large dipoles more than r²SCAN's do, so it probably exaggerates differences between layers. The slab's free faces can set its gap. The melt's height is fixed by an assumed volume for each oxide, which the added thickness mostly repeats.", "note": "This is one small glass. Its step scatters from glass to glass by 0.6 to 1.2 V, depending on the layer, so only the mean of many is a prediction. A state's shares are as the DFT code divides it among the atoms, and another division would give other shares.", "zero_of_the_shifts": "The blank only adds HfO₂ to HfO₂, which should shift nothing, yet its vacuum step lies 0.21 ± 0.05 V from that of the stack with no layer, for an unknown cause. So the zero of these shifts is unsure by about that much, and those from the blank were mostly more negative than the measured ones. This layer's mean shift is negative from the blank and positive from the stack with no layer, so the calculation doesn't show which way it moves a threshold.", "threshold_shift_of_all_cells_V": {"mean": -0.055, "standard_error": 0.077, "cells": 127, "mean_from_the_stack_with_no_layer": 0.153}, "r2SCAN": {"vacuum_step_hafnia_less_silica_eV": -2.011, "slab_gap_eV": 4.052, "highest_filled_state_shares": {"Si": 0.02, "O": 0.95, "Hf": 0.01, "Ga": 0.01, "Sc": 0.01}, "lowest_empty_state_shares": {"Si": 0.0, "O": 0.46, "Hf": 0.41, "Ga": 0.02, "Sc": 0.1}, "threshold_shift_V": 0.665, "largest_force_left_eV_per_angstrom": 0.066, "dopants": {"Ga": {"effective_coordination_number": 3.73, "oxygen_bond_angstrom": 1.835, "share_of_its_oxygens_on_Si": 0.5, "share_of_its_oxygens_on_Hf": 0.38}, "Sc": {"effective_coordination_number": 3.89, "oxygen_bond_angstrom": 2.02, "share_of_its_oxygens_on_Si": 0.25, "share_of_its_oxygens_on_Hf": 0.62}}, "Si_O_Si_bridges": 44, "oxygens_on_one_Si": 8, "O_O_bonds": 0}, "structure_from_the_learned_potentials": {"cell_angstrom": [10.5, 10.5, 28.0], "elements": "Si O Si O O Si Si O Si O O O O Si O Si O O O O Si O Si O O Si Si Si O O O O Si O O Si O O O Si O O O Si O Si O O O O O O O Si Si O O O O O O O Si Si Si O Si O O Si O O Hf Hf Hf Hf Hf O O O Hf Hf O Hf Hf O O O O O O Hf O O O O O O Hf Hf O Hf O O O O O O Hf O O O Hf O Hf O Hf Hf O O O O O Hf O Hf O O O O O Hf Hf O Hf Hf O O O O O O O O O Ga O O Sc Ga Sc O O O", "tags": "1111001010010000000001011110000101010010101000101011001100011111111100112221222221112211211212121111121211121212221211212212121212211221211121221111111111", "positions_angstrom": [[7.073, 4.753, 9.25], [4.613, 2.575, 12.008], [0.908, 0.583, 11.954], [1.346, 9.896, 12.943], [0.617, 8.298, 5.912], [5.634, 7.336, 8.593], [5.338, 3.936, 11.493], [6.863, 6.361, 9.042], [10.191, 7.695, 11.131], [8.092, 10.269, 7.988], [0.619, 5.64, 6.048], [5.205, 8.156, 9.937], [3.835, 1.949, 5.422], [0.667, 4.243, 6.878], [4.625, 6.351, 7.767], [8.202, 0.136, 6.394], [4.425, 3.103, 7.663], [7.179, 9.641, 5.582], [0.771, 4.534, 8.476], [8.822, 2.155, 8.622], [4.677, 1.736, 8.502], [5.768, 4.001, 9.914], [8.435, 2.931, 7.256], [2.976, 9.346, 9.386], [8.79, 3.662, 15.452], [3.111, 6.194, 11.58], [3.646, 1.434, 11.358], [1.352, 7.004, 6.508], [7.817, 1.752, 6.271], [5.42, 7.312, 5.42], [9.778, 3.491, 6.556], [0.94, 8.382, 10.379], [3.579, 0.453, 6.065], [0.481, 2.735, 14.139], [2.006, 3.444, 6.445], [3.954, 8.954, 10.614], [9.753, 10.49, 5.914], [1.272, 7.04, 8.141], [2.47, 5.87, 13.038], [5.799, 8.831, 5.987], [4.172, 10.352, 11.466], [2.869, 7.014, 5.959], [2.18, 1.666, 12.058], [7.788, 0.97, 9.037], [6.238, 1.427, 8.826], [0.658, 9.84, 6.41], [8.2, 4.558, 10.401], [2.009, 0.063, 5.855], [10.138, 6.343, 10.185], [0.725, 9.852, 8.019], [7.848, 0.561, 10.571], [7.526, 9.744, 12.884], [3.978, 0.544, 7.643], [3.627, 3.347, 6.268], [8.031, 4.841, 12.009], [0.97, 0.401, 10.33], [5.976, 8.555, 7.58], [4.214, 4.76, 5.669], [7.401, 4.099, 7.779], [9.241, 4.201, 12.844], [9.012, 8.796, 11.024], [3.717, 1.817, 9.796], [9.934, 3.961, 14.306], [0.951, 5.932, 9.306], [8.566, 10.21, 11.742], [4.439, 5.278, 11.677], [1.381, 9.617, 9.461], [7.812, 6.41, 12.32], [4.566, 9.791, 5.504], [4.319, 6.324, 6.164], [9.792, 0.689, 12.242], [2.215, 5.754, 10.317], [6.875, 4.398, 21.048], [9.463, 2.645, 22.146], [4.212, 9.647, 22.139], [2.546, 4.531, 17.126], [9.465, 9.644, 22.144], [8.316, 0.898, 22.572], [5.466, 6.146, 20.563], [2.744, 6.147, 20.759], [1.629, 4.398, 21.05], [5.294, 6.166, 18.334], [4.16, 4.218, 18.284], [0.331, 2.593, 18.468], [9.462, 6.143, 22.146], [5.506, 4.4, 22.523], [1.265, 6.12, 17.083], [1.287, 0.841, 18.968], [0.256, 7.9, 22.512], [1.351, 7.934, 18.902], [9.387, 1.219, 18.171], [1.629, 7.898, 21.043], [2.29, 7.657, 14.979], [8.314, 4.398, 22.574], [1.336, 9.465, 16.742], [0.255, 4.393, 22.52], [3.821, 6.23, 16.724], [9.016, 9.689, 16.872], [2.394, 7.782, 17.16], [0.047, 9.721, 18.333], [6.748, 0.842, 18.938], [6.878, 7.892, 21.044], [3.145, 4.137, 15.219], [2.742, 2.65, 20.762], [6.438, 9.686, 16.922], [4.047, 8.146, 18.269], [6.526, 6.046, 16.828], [0.217, 2.64, 20.564], [5.373, 2.617, 18.479], [7.996, 6.144, 20.752], [6.568, 7.823, 18.841], [5.463, 2.656, 20.563], [6.879, 0.898, 21.044], [2.742, 9.648, 20.751], [7.908, 7.914, 17.094], [5.505, 0.899, 22.511], [7.727, 0.753, 17.178], [5.197, 9.756, 18.492], [8.316, 7.89, 22.572], [9.404, 4.158, 18.395], [7.991, 2.649, 20.758], [3.065, 7.901, 22.57], [1.451, 2.85, 16.812], [4.212, 2.649, 22.149], [9.002, 6.175, 16.997], [1.626, 0.897, 21.045], [6.754, 2.576, 16.953], [3.065, 0.896, 22.57], [9.381, 7.973, 18.628], [0.214, 9.649, 20.559], [5.506, 7.898, 22.515], [7.091, 7.85, 13.459], [7.907, 4.469, 17.053], [3.065, 4.401, 22.58], [4.214, 6.148, 22.148], [10.342, 6.119, 18.5], [5.465, 9.643, 20.556], [2.868, 0.982, 14.953], [7.979, 7.827, 15.124], [6.625, 4.452, 18.884], [0.221, 6.143, 20.566], [1.412, 4.397, 18.955], [0.256, 0.892, 22.518], [7.988, 9.645, 20.762], [10.461, 7.392, 12.672], [0.998, 6.631, 13.89], [4.284, 0.984, 18.186], [6.64, 4.081, 12.435], [1.99, 9.843, 14.733], [2.094, 2.587, 14.942], [3.872, 6.142, 14.608], [0.226, 5.296, 14.776], [3.385, 7.795, 11.605], [5.294, 7.243, 13.984]]}, "structure_after_r2SCAN": {"cell_angstrom": [10.5, 10.5, 28.0], "elements": "Si O Si O O Si Si O Si O O O O Si O Si O O O O Si O Si O O Si Si Si O O O O Si O O Si O O O Si O O O Si O Si O O O O O O O Si Si O O O O O O O Si Si Si O Si O O Si O O Hf Hf Hf Hf Hf O O O Hf Hf O Hf Hf O O O O O O Hf O O O O O O Hf Hf O Hf O O O O O O Hf O O O Hf O Hf O Hf Hf O O O O O Hf O Hf O O O O O Hf Hf O Hf Hf O O O O O O O O O Ga O O Sc Ga Sc O O O", "tags": "1111001010010000000001011110000101010010101000101011001100011111111100112221222221112211211212121111121211121212221211212212121212211221211121221111111111", "positions_angstrom": [[7.087, 4.756, 9.244], [4.676, 2.553, 12.01], [0.964, 0.572, 11.953], [1.418, 9.889, 12.945], [0.617, 8.298, 5.912], [5.634, 7.336, 8.593], [5.401, 3.916, 11.504], [6.863, 6.361, 9.042], [10.246, 7.691, 11.152], [8.092, 10.269, 7.988], [0.619, 5.64, 6.048], [5.23, 8.151, 9.941], [3.835, 1.949, 5.422], [0.667, 4.243, 6.878], [4.625, 6.351, 7.767], [8.202, 0.136, 6.394], [4.425, 3.103, 7.663], [7.179, 9.641, 5.582], [0.771, 4.534, 8.476], [8.822, 2.155, 8.622], [4.677, 1.736, 8.502], [5.792, 4.001, 9.922], [8.435, 2.931, 7.256], [3.001, 9.319, 9.368], [8.964, 3.579, 15.404], [3.172, 6.168, 11.544], [3.691, 1.424, 11.36], [1.352, 7.004, 6.508], [7.817, 1.752, 6.271], [5.42, 7.312, 5.42], [9.778, 3.491, 6.556], [0.978, 8.391, 10.392], [3.579, 0.453, 6.065], [0.627, 2.698, 14.086], [2.006, 3.444, 6.445], [3.973, 8.941, 10.604], [9.753, 10.49, 5.914], [1.272, 7.04, 8.141], [2.505, 5.829, 12.98], [5.799, 8.831, 5.987], [4.201, 10.337, 11.455], [2.869, 7.014, 5.959], [2.232, 1.658, 12.064], [7.788, 0.97, 9.037], [6.238, 1.427, 8.826], [0.658, 9.84, 6.41], [8.241, 4.543, 10.366], [2.009, 0.063, 5.855], [10.225, 6.314, 10.248], [0.725, 9.852, 8.019], [7.879, 0.543, 10.568], [7.588, 9.714, 12.884], [3.978, 0.544, 7.643], [3.627, 3.347, 6.268], [8.115, 4.782, 11.98], [1.036, 0.401, 10.329], [5.976, 8.555, 7.58], [4.214, 4.76, 5.669], [7.401, 4.099, 7.779], [9.334, 4.121, 12.791], [9.043, 8.765, 11.016], [3.732, 1.816, 9.804], [10.069, 3.914, 14.238], [0.999, 5.919, 9.304], [8.608, 10.186, 11.727], [4.513, 5.269, 11.724], [1.409, 9.612, 9.449], [7.926, 6.348, 12.315], [4.566, 9.791, 5.504], [4.319, 6.324, 6.164], [9.845, 0.647, 12.233], [2.313, 5.736, 10.255], [7.182, 4.305, 21.006], [9.77, 2.552, 22.105], [4.519, 9.554, 22.098], [2.824, 4.452, 17.064], [9.772, 9.551, 22.102], [8.623, 0.805, 22.53], [5.773, 6.052, 20.522], [3.051, 6.054, 20.717], [1.936, 4.305, 21.009], [5.563, 6.087, 18.265], [4.466, 4.126, 18.187], [0.63, 2.512, 18.423], [9.769, 6.05, 22.104], [5.813, 4.307, 22.481], [1.526, 6.033, 17.019], [1.587, 0.761, 18.928], [0.563, 7.807, 22.471], [1.673, 7.832, 18.861], [9.696, 1.14, 18.103], [1.936, 7.805, 21.001], [2.467, 7.591, 14.922], [8.621, 4.305, 22.533], [1.611, 9.394, 16.704], [0.562, 4.3, 22.479], [4.065, 6.143, 16.646], [9.308, 9.607, 16.833], [2.663, 7.7, 17.099], [0.34, 9.658, 18.284], [7.074, 0.748, 18.896], [7.185, 7.8, 21.003], [3.32, 4.093, 15.117], [3.049, 2.557, 20.721], [6.736, 9.622, 16.871], [4.357, 8.07, 18.165], [6.779, 5.941, 16.785], [0.524, 2.547, 20.523], [5.668, 2.528, 18.443], [8.303, 6.05, 20.711], [6.864, 7.74, 18.797], [5.77, 2.563, 20.522], [7.186, 0.804, 21.003], [3.048, 9.555, 20.71], [8.199, 7.857, 17.064], [5.812, 0.806, 22.47], [8.023, 0.692, 17.117], [5.513, 9.665, 18.451], [8.623, 7.797, 22.53], [9.71, 4.072, 18.342], [8.298, 2.556, 20.716], [3.372, 7.808, 22.528], [1.697, 2.786, 16.741], [4.519, 2.556, 22.107], [9.256, 6.103, 16.994], [1.933, 0.804, 21.003], [7.03, 2.493, 16.93], [3.372, 0.803, 22.529], [9.696, 7.903, 18.595], [0.521, 9.556, 20.517], [5.813, 7.805, 22.474], [7.251, 7.801, 13.454], [8.173, 4.394, 17.034], [3.372, 4.308, 22.538], [4.521, 6.055, 22.107], [10.632, 6.041, 18.457], [5.772, 9.55, 20.514], [3.036, 0.942, 14.866], [8.182, 7.745, 15.097], [6.92, 4.362, 18.855], [0.528, 6.05, 20.524], [1.734, 4.305, 18.908], [0.563, 0.8, 22.477], [8.295, 9.552, 20.721], [10.508, 7.445, 12.711], [1.084, 6.621, 13.859], [4.591, 0.889, 18.187], [6.718, 4.042, 12.425], [2.204, 9.779, 14.672], [2.259, 2.551, 14.845], [4.004, 6.076, 14.497], [0.316, 5.267, 14.709], [3.424, 7.774, 11.601], [5.451, 7.212, 13.976]]}, "run_times": ["melt and quench of 2 cells with the learned potential PET-MAD, 64 runs (154 atoms): 1,962 to 5,348 s each on 4 vCPUs (AMD EPYC, Intel Xeon).", "r²SCAN relaxation, 128 runs (154 atoms): 89 to 797 s each on 16 vCPUs (AMD EPYC, Intel Xeon).", "HSE06 single point, 4 runs (154 atoms): 390 to 873 s each on 16 vCPUs (AMD EPYC, Intel Xeon)."]}